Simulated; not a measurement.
{"material": "amorphous Ge₁₁Sb₁₁Se₇₈", "family": "infrared chalcogenide glasses", "design": {"base": "Se", "second": "Ge", "second_percent": 11, "third": "Sb", "third_percent": 11, "fourth": null, "fourth_percent": 0}, "nominal_atomic_percent": {"Ge": 11.0, "Sb": 11.0, "Se": 78.0}, "method": "A learned potential (a NEP) cooled 6 melts of about 100 atoms (starting temperature 1200 K) at 0.7 K/ps, under 0.3 GPa, and another, PET-MAD, annealed them. r²SCAN+rVV10 then relaxed each glass's atoms and volume at 0 K. The melts were cooled under a load, which was chosen to bring six trial glasses near their measured densities. So fast a quench leaves more disorder than a real glass has, and the composition may really crystallise or unmix. VASP then calculated the cells in r²SCAN+rVV10 at one k-point, without spin. A cell counts as relaxed if no force is over 0.15 eV/Å. A learned potential proposes how the ions follow a strain or a field, and directions in which it slides are pinned. That can leave one cell's modulus a fifth too high. The moduli are Voigt's averages, an upper bound. Neighbours are counted within 0.4 Å of the sum of their covalent radii but not across four-membered rings, and their means are over the atoms. The mean bond length averages each kind of bond's median. The formation energy is from the elements' crystals and molecules, whose runs had their own cutoff and k-meshes, with no correction. The electrons' responses are plain r²SCAN's. The spectrum is of independent electrons on a finer mesh, with the empty bands raised by HSE06's shift. Tauc's line is fitted where α is 100,000 to 400,000 per cm. The index is at 1550 nm, from that spectrum alone. The index leaves out the defects' absorption, below the Tauc gap or under 0.25 eV in r²SCAN. A nearly gapless cell's index can be a fifth from the others'.", "check_against_measurements": {"summary": "Against measurements on chalcogenide films and glasses, this method's mean error, and its root-mean-square error in a change, were: density 3% low and 4% (32 cases, and 1 with no value); Young's modulus 14% low and 20% (32 cases); index 7% high and 11% (18 cases); dielectric constant κ 4% high and 24% (8 cases, and 2 with no value); Tauc gap 22% low and 29% (27 cases). Over amorphous materials of all sorts, they were 1% high and 2% for 50 bond lengths, and 1% high and 13% for 53 coordination numbers. Between like materials the Tauc gap did no better than predicting no change. There were too few cases to judge dielectric constant κ. No formation energy or thermal conductivity was compared.", "properties": {"density": {"bar": "met", "least_change_taken_as_resolved": "10%"}, "Young's modulus": {"bar": "missed, with an error in a change of 20%, against a bar of 13% and 44% for predicting no change", "least_change_taken_as_resolved": "22%"}, "refractive index": {"bar": "missed, with an error in a change of 11%, against a bar of 3.5% and 22% for predicting no change", "least_change_taken_as_resolved": "13%"}, "mean bond length": {"bar": "missed, with an error in a change of 2.7% among films, against a bar of 2% and 22% for predicting no change", "least_change_taken_as_resolved": "4%"}, "mean coordination number": {"bar": "missed, with an error in a change of 13% (15% among films), against a bar of 10% and 69% for predicting no change", "least_change_taken_as_resolved": "17%"}}, "failed": {"Tauc gap, between like materials": "an error in a change of 29%, against a bar of 9% and 24% for predicting no change"}}, "remarks": ["Tauc's line is fitted to the cells' mean r²SCAN spectrum of independent electrons, raised by that much, where α is 100,000 to 400,000 cm⁻¹."], "density_g_per_cm3": {"mean": 4.494, "standard_error": 0.037, "cells": 6}, "youngs_modulus_gpa": {"mean": 14.728, "standard_error": 0.785, "cells": 6}, "refractive_index": {"mean": 2.794, "standard_error": 0.013, "cells": 4}, "tauc_gap_ev": {"mean": 1.408, "standard_error": 0.003, "cells": 4}, "mean_coordination": {"mean": 2.361, "standard_error": 0.009, "cells": 6}, "mean_bond_length_angstrom": {"mean": 2.449, "standard_error": 0.004, "cells": 6}, "formation_energy_ev_per_atom": {"mean": -0.074, "standard_error": 0.001, "cells": 6}, "reuss_lower_bound_on_youngs_modulus_gpa": 12.613, "neighbours": {"Ge": {"Se": {"number": 4.015, "median_distance_angstrom": 2.381}}, "Sb": {"Se": {"number": 3.227, "median_distance_angstrom": 2.63}}, "Se": {"Ge": {"number": 0.567, "median_distance_angstrom": 2.381}, "Sb": {"number": 0.456, "median_distance_angstrom": 2.63}, "Se": {"number": 0.981, "median_distance_angstrom": 2.359}}}, "spectrum": {"note": "Near and below the gap it includes the defect states that so fast a quench leaves.", "photon_energy_ev": [0.4, 0.9, 1.4, 1.9, 2.4, 2.9, 3.4, 3.9, 4.4], "epsilon_2": [0.0, 3.415, 1.252, 1.93, 4.163, 6.572, 8.262, 8.671, 8.388]}, "notes_on_the_results": {"remarks": ["Cell 1 gave no response to a field. Its gap in r²SCAN is under 0.25 eV, which is too narrow for a finite field.", "Cell 2 gave no response to a field. Its gap in r²SCAN is under 0.25 eV, which is too narrow for a finite field.", "Cell 3 gave no response to a field. Its gap in r²SCAN is under 0.25 eV, which is too narrow for a finite field.", "Cell 4 gave no response to a field. Its gap in r²SCAN is under 0.25 eV, which is too narrow for a finite field.", "HSE06's highest filled and lowest empty levels at Γ, which may be a defect's, lie 0.20, 0.21, 0.25, 0.32 eV apart in the cells. It puts the six levels on each side of the gap 0.44 eV further apart, on average, than r²SCAN does.", "The cells' own indices are 2.762, 2.796, 2.824, 2.793, and those cells' mean density is 4.534 g/cm³."]}, "run_times": ["melt and quench on a learned NEP in LAMMPS, and an anneal on PET-MAD-S 1.6, 6 runs (97 to 103 atoms): 911 to 1,270 s each on 4 vCPUs (AMD EPYC).", "r²SCAN+rVV10 relaxation in VASP, 6 runs (97 to 103 atoms): 672 to 1,867 s each on 16 vCPUs (AMD EPYC, Intel Xeon).", "a step, with no result, 4 runs: 66 to 154 s each on 16 vCPUs (AMD EPYC, Intel Xeon).", "r²SCAN+rVV10 elastic constants in VASP, 6 runs (97 to 103 atoms): 700 to 1,526 s each on 16 vCPUs (AMD EPYC).", "HSE06 levels in VASP, 4 runs (97 to 103 atoms): 158 to 1,672 s each on 16 vCPUs (AMD EPYC, Intel Xeon).", "r²SCAN optical spectrum in VASP, 4 runs (97 to 103 atoms): 547 to 1,015 s each on 16 vCPUs (AMD EPYC, Intel Xeon)."]}